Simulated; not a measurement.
{"formula": "BaSnBi", "space_group": "Cmcm", "property": "plasma frequency and Fermi velocity", "method": {"name": "r²SCAN+rVV10", "program": "The DFT code and BoltzTraP2 26.3.1", "known_error": "In our tests on 28 metals, its plasma frequencies missed the measured ones by 13% in the median and were mostly too high, most of all in the magnets Fe and FeSn, at 1.7 and 2.6 times the measured."}, "notes": ["BoltzTraP2 interpolated the bands from 9046 irreducible k-points. The sums over the Fermi surface are at 300 K, without spin–orbit coupling. The plasma frequency is Drude's, unscreened. All electrons are taken to have one mean free path λ, which isn't calculated. Correlations that make electrons heavier are left out."], "structure": {"cell": {"a": 4.859, "b": 12.539, "c": 6.942}, "sites": [["Ba", "4c", 0, 0.3215, 0.25], ["Sn", "4a", 0, 0, 0], ["Bi", "4c", 0, 0.6108, 0.25]], "relaxed_in": "r²SCAN+rVV10", "starting_structure": "a calculated one from the Alexandria database"}, "values": {"plasma_frequency_eV": 3.39, "rms_fermi_velocity_1e5_m_per_s": 6.3, "resistivity_times_mean_free_path_1e-16_ohm_m2": 31.7, "lowest_plasma_frequency_eV": 1.76, "highest_plasma_frequency_eV": 4.7, "resistivity_times_mean_free_path_along_best_axis_1e-16_ohm_m2": 18.3, "resistivity_times_mean_free_path_along_worst_axis_1e-16_ohm_m2": 95.1}, "ground_state": {"method": "r²SCAN+rVV10", "program": "dft", "energy_above_hull_meV_per_atom": 57, "magnetic_order": "none"}, "notes_on_the_results": {"notes": ["The plasma frequency is 4.70 eV along c, 3.05 along a and 1.76 along b, with a root mean square of 3.39. On their own k-mesh, these sums have 0.39 states per eV and atom at the Fermi level.", "The resistivity times λ is 18.3 × 10⁻¹⁶ Ω m² along c, 33.7 along a and 95.1 along b, with a harmonic mean of 31.7."]}, "run_times": {"this_property": ["r²SCAN+rVV10 single point with band energies, 13 runs (6 atoms, 240 k-points): from 5 s (bands at 192 k-points) to 49 s (bands at 3,015 k-points) on 16 vCPUs (AMD EPYC), summing to 4.9 min.", "BoltzTraP2, band interpolation and Boltzmann transport, 4 runs (6 atoms, 5 bands): from 5 s (192 irreducible k-points) to 10 s (1,224 irreducible k-points) on 4 vCPUs (AMD EPYC), summing to 28 s.", "BoltzTraP2, band interpolation and Boltzmann transport, 2 runs (6 atoms, 5 bands): 42 s (3,312 irreducible k-points) and 7.4 min (9,046 irreducible k-points) on 32 vCPUs (AMD EPYC).", "Together these used 5.7 vCPU-hours."]}}